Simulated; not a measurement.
{"formula": "Zr4AuZn3", "space_group": "Pmm2", "property": "Mössbauer parameters", "of": {"nucleus": "197Au"}, "method": {"name": "r²SCAN", "program": "dft", "known_error": "Those of linear gold(I) were 11 to 38% too small, and those of square-planar gold(III) up to 1.9 mm/s off, most of all where the measured one is near zero. These runs use the DFT code's usual PAW data, as the ground state did."}, "notes": ["The hyperfine field rests on the calculated magnetic order, leaves out its orbital and dipolar parts, which can be as large, and isn't given as a value. It has hardly been tested at this nucleus, and may be several times off.", "Spin–orbit coupling is left out, which can move the gradients at and beside Au. In our tests it moved some heavy elements' by next to nothing, and Bi's in Bi₂Se₃ by over half.", "The gradients are those of the magnetic state, whose order, uneven filling of the orbitals or slight distortion can give a site a gradient or an asymmetry that the structure's symmetry forbids.", "The line was fitted to shifts from −1.47 to +2.45 mm/s, so one outside that range may be further off."], "caution": "The crystal's structure or ground state is in some doubt; see the notes after the results.", "values": {"sites": {"Au": {"isomer_shift_mm_per_s": null, "quadrupole_splitting_mm_per_s": 3.91, "Vzz_1e21_V_per_m2": 36.6, "asymmetry": 0.21, "Vzz_axis": "along a", "contact_hyperfine_field_T": null}}}, "structure": {"cell": {"a": 3.369, "b": 4.204, "c": 10.838}, "sites": [["Zr", "1a", 0, 0, 0], ["Zr", "1b", 0, 0.5, 0.3138], ["Zr", "1c", 0.5, 0, 0.4912], ["Zr", "1d", 0.5, 0.5, 0.8186], ["Au", "1a", 0, 0, 0.7246], ["Zn", "1b", 0, 0.5, 0.5778], ["Zn", "1c", 0.5, 0, 0.2247], ["Zn", "1d", 0.5, 0.5, 0.0854]], "relaxed_in": "r²SCAN", "starting_structure": "a calculated one from the Alexandria database"}, "ground_state": {"method": "r²SCAN", "program": "dft", "energy_above_hull_meV_per_atom": 51, "magnetic_order": "antiferromagnetic", "kind_of_order_is_decided_in_this_method": false}, "notes_on_the_results": {"notes": ["The parameters are for atoms at rest. Velocities are for the γ ray of 77.3 keV. The splitting has the sign of eQVzz, for the ground level's tabulated quadrupole moment Q of +547 mb (Stone, IAEA, INDC(NDS)-0833, 2021).", "At Au the isomer shift comes out as +6.00 mm/s.", "At Au the calculation gives a contact hyperfine field of size 17.5 T.", "By Löwdin's projections in the DFT code, Au's d orbitals hold 9.53 electrons, and dxy + dx²−y² − (dxz + dyz)/2 − dz² is −0.04, with z along the axis of Vzz. These counts move charge from anions to cations, so they compare only between sites with like neighbours, and to about 0.03 electron. A positive imbalance makes Vzz more positive, but uneven p orbitals, which aren't counted, often outweigh it.", "The isomer shift is against a source in Pt, from the density at the nucleus by a straight line that is fitted to the measured shifts of 12 sites. It misses those by nearly a fifth of their range, so the shift isn't given as a value.", "The remaining notes are on the crystal's structure and ground state.", "The magnetic order is undecided, since the lowest states are too close to rank with confidence. DFT often gives a metal weak moments that the real one lacks, so this one's may not be real.", "Spin–orbit coupling takes the ground state's largest spin moment from 0.22 to 0.15 μB."]}, "run_times": {"this_property": ["r²SCAN single point with electric field gradients (16 atoms, 616 k-points, spin-polarised): 14 min on 16 vCPUs (Intel Xeon).", "r²SCAN single point with electric field gradients on a coarser k-mesh as a check (16 atoms, 324 k-points, spin-polarised): 5.4 min on 16 vCPUs (Intel Xeon).", "r²SCAN single point (16 atoms, 324 k-points, spin-polarised): 4.6 min on 16 vCPUs (AMD EPYC).", "Together these used 6.3 vCPU-hours."]}}